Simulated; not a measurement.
{"formula": "Cs2SCl6", "space_group": "Fm-3m", "property": "effective masses", "method": {"name": "r²SCAN+rVV10 without spin–orbit coupling or phonons, as the bare bands' conductivity masses, averaged over each edge's carriers at 300 K", "program": "The DFT code and BoltzTraP2 26.3.1", "known_error": "In our tests against HSE06 with spin–orbit coupling, r²SCAN's mean masses were 8% off for the electrons of 12 semiconductors and 13% off for the holes of nine, which were mostly too light."}, "notes": ["The distance to the next band is the least at one k-point, among the states within 0.1 eV of the edge.", "The remaining notes are on the crystal's structure and ground state.", "The gap of a halide in r²SCAN+rVV10 is typically 25 to 35% too narrow, by our tests."], "structure": {"cell": {"a": 10.121}, "sites": [["Cs", "8c", 0.25, 0.25, 0.25], ["S", "4a", 0, 0, 0], ["Cl", "24e", 0.231, 0, 0]], "relaxed_in": "r²SCAN+rVV10", "starting_structure": "a calculated one, made by putting other elements into a structure from the Materials Project or the Crystallography Open Database and relaxing it with the learned potential PET-OMat"}, "values": {"electron_mass_mₑ": 0.66, "electron_density_of_states_mass_mₑ": 1.6, "effective_density_of_conduction_states_at_300_K_per_cm3": 5.1e+19, "conduction_bottom_at": "L", "distance_to_the_next_conduction_band_eV": 0.8, "hole_mass_mₑ": 2.8, "hole_density_of_states_mass_mₑ": 9.5, "effective_density_of_valence_states_at_300_K_per_cm3": 7.4e+20, "valence_top_at": "W", "distance_to_the_next_valence_band_eV": 0.32}, "ground_state": {"method": "r²SCAN+rVV10", "program": "dft", "energy_above_hull_meV_per_atom": 0, "magnetic_order": "none"}, "run_times": {"this_property": ["r²SCAN+rVV10 single point with band energies (9 atoms, 4×4×4 k-mesh, bands at 16 k-points): 8 s on 4 vCPUs (AMD EPYC).", "r²SCAN+rVV10 single point with band energies, 4 runs (9 atoms, 4×4×4 k-mesh): from 4 s (bands at 89 k-points) to 9 s (bands at 320 k-points) on 16 vCPUs (AMD EPYC), summing to 29 s.", "BoltzTraP2, band interpolation and Boltzmann transport (9 atoms, 4 bands, 251 irreducible k-points): 7 s on 4 vCPUs (Intel Xeon).", "Together these used 8.7 vCPU-minutes."]}}